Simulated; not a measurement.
{"formula": "TaV4W", "space_group": "F-43m", "property": "surface energy and work function", "of": {"face": "(3 1 1)", "terminations": ["Ta, with 3 V at 0.26 Å beneath it as cut", "V, with W at 0.80 Å beneath it as cut"]}, "method": {"name": "r²SCAN on a slab", "program": "dft", "known_error": "In our r²SCAN tests, work functions were 0.2 eV too low on average and up to 0.7 (37 faces of 16 crystals), and five elements' mean surface energies within 21% of measurement; compounds' are untested."}, "notes": ["The surface stress is rough: in our test on one face of a metal, it went from 0.8 to 1.9 N/m with the mesh and the thickness.", "The cut breaks 19.5 V–W (2.91 Å), 17.1 Ta–V (2.91 Å), 17.1 V–V (2.48 to 2.49 Å) and 7.3 Ta–W (3.04 Å) bonds per nm², for the two new faces together.", "The slab's two sides differ, so its energy and stress are their means, and any pair of numbers is in the order of the terminations.", "The slab is bare and stoichiometric. A learned potential (PET-OMat) chose its cut and starting positions, from which r²SCAN relaxed it, with its middle held. A reconstruction may have been missed, and no other thickness was tried.", "The values leave out spin–orbit coupling."], "values": {"mean_surface_energy_J_per_m2": 3.27, "work_function_eV": [4.07, 4.08], "mean_tensile_surface_stress_averaged_over_directions_N_per_m": 3.7, "outer_atoms_move_out_from_slab_middle_A": [{"Ta": -0.18}, {"V": -0.15}]}, "structure": {"cell": {"a": 7.029}, "sites": [["Ta", "4a", 0, 0, 0], ["V", "16e", 0.625, 0.625, 0.625], ["W", "4c", 0.25, 0.25, 0.25]], "relaxed_in": "r²SCAN", "starting_structure": "a calculated one from the Open Quantum Materials Database", "slab": {"atoms": 30, "thickness_A": 10.6, "surface_cell": {"a": 4.97, "b": 8.61, "gamma": 106.8}}}, "ground_state": {"method": "r²SCAN", "program": "dft", "energy_above_hull_meV_per_atom": 0, "magnetic_order": "none"}, "notes_on_the_results": {"notes": ["Another cut of this face gives 3.24 J/m², as the mean of its two sides."]}, "run_times": {"this_property": ["The learned potential PET-OMat, first guess at the structure, which DFT may not use (6 atoms): 9 s on 4 vCPUs (Intel Xeon).", "The learned potential PET-OMat, screening and relaxations of candidate slabs, 3 runs (at most 112 atoms): from 39 s (1 face) to 1.7 min (7 faces) on 16 vCPUs, summing to 3.3 min.", "r²SCAN relaxation in a fixed cell, 7 runs (cell with vacuum): from 20 s (24 atoms, 64 k-points, 5 steps) to 3.2 min (30 atoms, 64 k-points, 8 steps) on 16 vCPUs, summing to 10 min.", "r²SCAN single point, 9 runs: from 24 s (24 atoms, 121 k-points, cell with vacuum) to 90 s (48 atoms, 66 k-points, cell with vacuum) on 16 vCPUs, summing to 7.7 min.", "r²SCAN single point, 3 runs (6 atoms): from 51 s (1,936 k-points) to 3.3 min (3,751 k-points) on 4 vCPUs, summing to 5.0 min.", "Together these used 6.1 vCPU-hours.", "These runs were for 7 cuts of its faces together."]}}